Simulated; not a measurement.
{"formula": "BaCaBr4", "space_group": "P2/c", "property": "effective masses", "method": {"name": "r²SCAN+rVV10 without spin–orbit coupling or phonons, as the bare bands' conductivity masses, averaged over each edge's carriers at 300 K", "program": "The DFT code and BoltzTraP2 26.3.1", "known_error": "We have no test on bands as narrow as its holes', whose masses depend strongly on the functional, and whose real carriers often hop as small polarons, while in our tests the electrons' masses of 12 semiconductors were 8% off HSE06's."}, "notes": ["A carrier's mass is the harmonic mean over directions.", "The distance to the next band is the least at one k-point, among the states within 0.1 eV of the edge.", "Values are capped at 50 mₑ. A heavier mass is only rough, and the interpolation's noise can make it far too light.", "Coordinates of k are in the reciprocal axes of the conventional cell.", "The remaining notes are on the crystal's structure and ground state.", "The gap of a halide in r²SCAN+rVV10 is typically 25 to 35% too narrow, by our tests."], "values": {"electron_mass_mₑ": 0.46, "electron_masses_by_direction_mₑ": {"at 4° from c": 0.42, "at 4° from the normal to the bc plane": 0.47, "along b": 0.49}, "electron_density_of_states_mass_mₑ": 0.43, "effective_density_of_conduction_states_at_300_K_per_cm3": 7e+18, "conduction_bottom_at": "Γ", "distance_to_the_next_conduction_band_eV": 0.17, "hole_mass_mₑ": 3.9, "hole_masses_by_direction_mₑ": {"at 2° from c": 1.7, "at 2° from the normal to the bc plane": 5.8, "along b": "over 50"}, "hole_density_of_states_mass_mₑ": 7.8, "effective_density_of_valence_states_at_300_K_per_cm3": 5.5e+20, "valence_top_at": "zone-boundary point k = (0, 0.5, 0)", "distance_to_the_next_valence_band_eV": 0.0}, "structure": {"cell": {"a": 7.335, "b": 7.593, "c": 7.608, "beta": 100.41}, "sites": [["Ba", "2e", 0, 0.2311, 0.25], ["Ca", "2f", 0.5, 0.6703, 0.25], ["Br", "4g", 0.2549, 0.0631, 0.5971], ["Br", "4g", 0.2538, 0.4404, 0.9904]], "relaxed_in": "r²SCAN+rVV10", "starting_structure": "a calculated one from the Alexandria database"}, "ground_state": {"method": "r²SCAN+rVV10", "program": "dft", "energy_above_hull_meV_per_atom": 27, "magnetic_order": "none"}, "notes_on_the_results": {"notes": ["The valence band comes within 0.02 eV of its top at Γ too.", "Holes, whose edge lies at the zone-boundary point k = (0, 0.5, 0): 1.70 mₑ at 2° from c, 5.85 at 2° from the normal to the bc plane and 81 along b, with a harmonic mean of 3.89. Their band comes within 0.02 eV of that edge at Γ, where the gap counts as direct. Their density-of-states mass, with all bands and valleys, is 7.79 mₑ. At the edge's own wavevector, the next band lies 0.05 eV lower. Among the states within 0.1 eV of the edge, that vertical distance falls to zero."]}, "run_times": {"this_property": ["r²SCAN+rVV10 single point with band energies, 6 runs (12 atoms, 3×3×3 k-mesh): from 11 s (bands at 44 k-points) to 26 s (bands at 320 k-points) on 16 vCPUs, summing to 1.7 min.", "BoltzTraP2, band interpolation and Boltzmann transport (12 atoms, 10 bands, 777 irreducible k-points): 21 s on 4 vCPUs (AMD EPYC).", "Together these used 28 vCPU-minutes."]}}